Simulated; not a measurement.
{"formula": "Ti2AlSn3", "space_group": "Amm2", "property": "orbital make-up of the electronic states", "method": {"name": "r²SCAN, with Löwdin's projections of the states", "program": "our DFT code", "known_error": "In our tests on 61 crystals, our DFT code and VASP agreed within 0.05 eV on a centre and 1 point on a share nine times in ten, but another choice of orbitals often changes a share by 10 to 60% of itself, and typically moves a centre by 0.1 eV, or by 0.3 for an early metal's d and 0.7 for a metal's p."}, "notes": ["Our DFT code projects the states on free atoms' orbitals, made orthogonal by Löwdin's method, and our own script averages over energy, so counts and shares are approximate.", "A shell's centre is the mean energy of the middle 80% of its filled states, over all its element's atoms, and its marks are the means around their 10% and 90% points. Its count includes its share of the bonds, so a formally empty shell has one too.", "Energies are from the Fermi level, and states are counted down to −17 eV. A shell may have gaps between its marks, so its centre is a mean and needn't be a level. Weight in a distant band can pull a mark far out, and the centre too.", "Densities of states are of both spins, and are converged to about 5%, except beside narrow peaks and in dips. Those at the Fermi level are averaged over about 0.1 eV, so beside a steep edge they take in its tail.", "The rest of the states lies in shells that aren't named, such as most elements' outer s, or in no orbital, as between the atoms. Most metals' empty p shells aren't projected on, so their neighbours' counts and shares take in part of that weight.", "These states are calculated without spin–orbit coupling, which would split Sn 5p.", "The remaining notes are on the crystal's structure and ground state.", "r²SCAN puts grey tin, the reference for Sn, about 0.1 eV per atom too far below white tin, the metal (against the real difference in Mehl et al., arXiv:2010.07168). So a metal's formation energy can be about 0.1 eV too high for each Sn atom, as our fit to measured intermetallics also finds, with a wide scatter. That changes its energy above the hull only where elemental Sn is a competing phase."], "values": {"filled_shells": {"Ti 3d": {"electrons_per_atom": 3.1, "centre_eV": -1.49, "lower_mark_eV": -4.6, "upper_mark_eV": -0.3}, "Al 3p": {"electrons_per_atom": 2.2, "centre_eV": -3.91, "lower_mark_eV": -9.4, "upper_mark_eV": -0.7}, "Sn 5s": {"electrons_per_atom": 1.4, "centre_eV": -7.64, "lower_mark_eV": -10.4, "upper_mark_eV": -3.0}, "Sn 5p": {"electrons_per_atom": 2.8, "centre_eV": -3.45, "lower_mark_eV": -7.7, "upper_mark_eV": -1.1}}, "states_at_the_fermi_level_per_eV_per_atom": 0.38, "mean_states_per_eV_per_atom_in_ranges_from_the_fermi_level": {"−1.5 to 0 eV": 0.63, "−0.3 to 0 eV": 0.53, "0 to 0.3 eV": 0.31, "0 to 1.5 eV": 0.71}, "shares_at_the_fermi_level_percent": {"Ti 3d": 75, "Sn 5p": 12, "Al 3p": 6, "Sn 5s": 2, "the rest": 5}, "states_at_the_fermi_level_per_eV_per_atom_of_its_element": {"Ti 3d": 0.86, "Al 3p": 0.14, "Sn 5s": 0.014, "Sn 5p": 0.092}}, "structure": {"cell": {"a": 4.027, "b": 3.916, "c": 14.99}, "sites": [["Ti", "2a", 0, 0, 0], ["Ti", "2b", 0.5, 0, 0.2052], ["Al", "2a", 0, 0, 0.3512], ["Sn", "2a", 0, 0, 0.6743], ["Sn", "2b", 0.5, 0, 0.5321], ["Sn", "2b", 0.5, 0, 0.854]], "relaxed_in": "r²SCAN", "starting_structure": "a guess, made by putting other elements into another crystal's structure, and relaxing or resizing it with learned potentials"}, "ground_state": {"method": "r²SCAN", "program": "our DFT code", "energy_above_hull_meV_per_atom": 79, "magnetic_order": "none"}, "notes_on_the_results": {"notes": ["Within 1.5 eV of the Fermi level the density of states, per eV and atom and averaged over about 0.1 eV, is highest (1.47) at the upper end of that range. Within 1.5 eV of the Fermi level it is lowest (0.29) at +0.15 eV."]}, "run_times": {"this_property": ["Our DFT code, r²SCAN single point with density of states (6 atoms, 9×9×9 k-mesh, 4,624-point k-mesh for the density of states): 43 s on 16 vCPUs (AMD EPYC)."]}}